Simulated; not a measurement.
{"formula": "Mg2CuGa", "space_group": "P2_1/m", "property": "optical response and colour of a metal", "method": {"name": "r²SCAN", "program": "dft", "known_error": "In our tests on 21 metals, its reflectance near 633 nm missed the measured one by 4 percentage points in the median, but by 19 to 28 in copper, TiN and AuAl₂, and in an earlier test by 38 in VN."}, "notes": ["The spectrum is that of independent particles, without local fields or spin–orbit coupling. The free electrons' damping isn't calculated, but taken as 0.1 eV. The transitions between bands are smeared by 0.1 eV, and their lifetimes, which would smooth peaks and dips, are left out.", "A reflectance is a flat surface's at normal incidence, and the colour is that of its mirror reflection in daylight. They and ε are means over polarisations. The film is free-standing and has that mean ε, and the sunlight is AM1.5G. The sphere is far smaller than the wavelength, and a value for a range is a mean over photon energy.", "r²SCAN puts the filled d bands of Cu too high, so any transitions from them begin too low, in a true metal by some tenths of an eV.", "The lowest plasmon is taken as the first energy at which ε₁ rises through zero with an ε₂ under 2, or under 5 if that zero is sharp. The strongest peak of energy loss can lie far higher. Over 8 eV ε₁ often grazes zero, so the plasmon can be many eV wide, and another zero could have counted. Its energy hasn't been tested against measurement."], "values": {"unscreened_plasma_energy_of_free_electrons_eV": 6.38, "least_unscreened_plasma_energy_over_polarisations_eV": 5.42, "polarisation_of_plasmon_and_onset": "in the direction in which the crystal conducts best", "lowest_plasmon_eV": 12.99, "interband_onset_eV": null, "reflectance_percent": {"450 nm": 72, "550 nm": 68, "633 nm": 69, "650 nm": 69}, "permittivity_at_633_nm": {"ε1": -12, "ε2": 26}, "interband_ε2": {"0.5 eV": 84, "0.75 eV": 47, "1 eV": 34, "1.25 eV": 23, "1.5 eV": 22, "2 eV": 25, "3 eV": 12, "5 eV": 3.2}, "plasmonic_quality_−ε1/ε2_at_633_nm": 0.46, "colour_CIELAB": {"L*": 86, "a*": 2, "b*": -3, "C*": 3}, "sunlight_absorbed_by_an_opaque_piece_percent": 27, "daylight_through_a_10_nm_film_percent": 16, "width_of_hyperbolic_range_eV": 0.0, "absorption_of_a_small_sphere_in_water_um2_per_um3": {"400 to 700 nm": 10, "700 to 1350 nm": 3.8}, "mean_interband_ε2_from_800_to_2500_nm": 38}, "structure": {"cell": {"a": 5.375, "b": 4.232, "c": 6.406, "beta": 108.75}, "sites": [["Mg", "2e", 0.1387, 0.25, 0.411], ["Mg", "2e", 0.2251, 0.25, 0.9259], ["Cu", "2e", 0.6124, 0.25, 0.3279], ["Ga", "2e", 0.6445, 0.25, 0.7504]], "relaxed_in": "r²SCAN", "starting_structure": "a calculated one from the Alexandria database"}, "ground_state": {"method": "r²SCAN", "program": "dft", "energy_above_hull_meV_per_atom": 45, "magnetic_order": "none"}, "notes_on_the_results": {"notes": ["The free electrons' plasma energy is 6.38 eV (7.4 along b, 6.2 at 7° from c and 5.4 nearly perpendicular to the bc plane). The plasmon is given for light polarised in the direction in which the crystal conducts best. With the transitions between bands, the lowest plasmon lies at 12.99 eV, where that polarisation's ε₁ rises through zero and ε₂, with the free electrons' part, is 0.34.", "Up to 8 eV, the mean ε₂ of the transitions between bands has a local peak of 31 at 1.7 eV. For light polarised in the direction in which the crystal conducts best, the ε₂ of the transitions between bands is already over 1 at 0.3 eV, the lowest energy that is looked at, so no onset is given. A clear window, in which it stays under 1 just above the plasmon, is looked for only where the plasmon lies under 5 eV.", "At 633 nm, by axis, ε is −24 + 25i nearly perpendicular to the ab plane, −10 + 17i along b and −1.6 + 37i at 9° from a. Depending on the polarisation, the reflectance runs from 64 to 77%, a contrast of 14 points by the unrounded values.", "The absorption of a small sphere of it in water has no strong, clear peak between 0.5 and 5 eV, but rises to 127 μm² per μm³ by 5 eV. The sphere's plasmon needs ε₁ near −3.5 and a small ε₂.", "From 1.40 eV to 1.86 eV, ε₁ is negative for one polarisation and positive for another. But to count as hyperbolic it has to be larger in size than ε₂ in both, and no such range is 0.05 eV wide. Within that stretch it comes nearest at 1.56 eV, where ε is −17 + 17i along b and 10 + 27i nearly perpendicular to the bc plane."]}, "run_times": {"this_property": ["r²SCAN single point with independent-particle optics (8 atoms, 420 k-points, 210-point k-mesh for the optics, 96 bands, k·p interpolation between the k-points): 1.9 min on 4 vCPUs (Intel Xeon)."]}}